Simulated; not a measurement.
{"formula": "CoZrF6", "space_group": "R-3", "property": "infrared spectrum", "method": {"name": "r²SCAN+U (U = 2.3 eV on Co), from the harmonic vibrations at Γ and the Born charges, with those charges from Berry phases, and with the electronic permittivity in HSE06", "program": "dft", "known_error": "In our tests of r²SCAN on 200 measured infrared and Raman lines of 41 crystals, half of the frequencies were within 1.6% and nine in ten within 7%, soft ones worst, but no intensity was compared with a measurement; none of those tests was on a magnet."}, "notes": ["In our tests HSE06's electronic permittivity was 5% below the measured one in MnO, and 7 to 25% below PBEsol+U's in four oxides.", "By symmetry, the optical modes are 3Ag + 3Eg, seen in Raman spectra alone; and 4Au + 4Eu, seen in infrared spectra alone.", "Only a few kinds of bond are examined in naming a mode's motion, so it may also stretch others.", "The magnetic order has less symmetry than the atoms, and the modes are averaged over its domains, so any splitting that it causes is left out.", "The lines are at their harmonic, transverse frequencies. Stability away from Γ wasn't calculated. Intensities are areas, averaged over directions and for a mole of the formula as it's written. A relative one has the largest as 100, and is null where symmetry forbids the line. Brackets give the direction of the field that is absorbed. Only the main shares of the kinetic energy are given.", "The remaining notes are on the crystal's structure and ground state.", "In our tests on five chlorides and bromides, the gap in r²SCAN with a U was up to 1.5 eV too narrow. We have tested no fluoride, whose gap may be several eV too narrow.", "r²SCAN+U can choose the wrong magnetic order, or give one to a crystal that really has none."], "values": {"infrared_active_lines": 8, "strongest_line_cm-1": 500, "its_intensity_km_per_mol": 1450, "total_intensity_km_per_mol": 2946, "highest_polar_longitudinal_frequency_cm-1": 644, "lines": [{"frequency_cm-1": 81, "symmetry": "Eg", "relative_intensity": null, "raman_active": true, "kinetic_energy": "F 100%"}, {"frequency_cm-1": 131, "symmetry": "Eu (⊥ c)", "relative_intensity": 1, "raman_active": false, "kinetic_energy": "F 98%"}, {"frequency_cm-1": 155, "symmetry": "Ag", "relative_intensity": null, "raman_active": true, "kinetic_energy": "F 100%"}, {"frequency_cm-1": 158, "symmetry": "Au (∥ c)", "relative_intensity": 4, "raman_active": false, "kinetic_energy": "F 74%, Co 25%"}, {"frequency_cm-1": 175, "symmetry": "Au (∥ c)", "relative_intensity": 12, "raman_active": false, "kinetic_energy": "F 76%, Zr 18%"}, {"frequency_cm-1": 187, "symmetry": "Eu (⊥ c)", "relative_intensity": 21, "raman_active": false, "kinetic_energy": "F 54%, Co 24%, Zr 23%"}, {"frequency_cm-1": 239, "symmetry": "Ag", "relative_intensity": null, "raman_active": true, "kinetic_energy": "F 100%"}, {"frequency_cm-1": 253, "symmetry": "Eg", "relative_intensity": null, "raman_active": true, "kinetic_energy": "F 100%"}, {"frequency_cm-1": 290, "symmetry": "Au (∥ c)", "relative_intensity": 0, "raman_active": false, "kinetic_energy": "Co 46%, Zr 28%, F 26%", "motion": "stretches Co–F"}, {"frequency_cm-1": 303, "symmetry": "Eu (⊥ c)", "relative_intensity": 11, "raman_active": false, "kinetic_energy": "Co 52%, Zr 24%, F 24%", "motion": "stretches Co–F"}, {"frequency_cm-1": 470, "symmetry": "Eg", "relative_intensity": null, "raman_active": true, "kinetic_energy": "F 100%", "motion": "stretches Zr–F and Co–F"}, {"frequency_cm-1": 493, "symmetry": "Au (∥ c)", "relative_intensity": 53, "raman_active": false, "kinetic_energy": "F 80%, Zr 19%", "motion": "stretches Zr–F"}, {"frequency_cm-1": 500, "symmetry": "Eu (⊥ c)", "relative_intensity": 100, "raman_active": false, "kinetic_energy": "F 82%, Zr 17%", "motion": "stretches Zr–F"}, {"frequency_cm-1": 640, "symmetry": "Ag", "relative_intensity": null, "raman_active": true, "kinetic_energy": "F 100%", "motion": "stretches Zr–F and Co–F"}]}, "structure": {"cell": {"a": 5.481, "c": 13.91}, "sites": [["Co", "3a", 0, 0, 0], ["Zr", "3b", 0, 0, 0.5], ["F", "18f", -0.0029, 0.4075, 0.7498]], "relaxed_in": "r²SCAN+U (U = 2.3 eV on Co)", "starting_structure": "a measured one from the Crystallography Open Database"}, "ground_state": {"method": "r²SCAN+U", "program": "dft", "energy_above_hull_meV_per_atom": 21, "magnetic_order": "antiferromagnetic"}, "notes_on_the_results": {"notes": ["The Born charges, as means over directions and each element's atoms, are 2.45 for Co, 4.76 for Zr and −1.20 for F. A line's dipole needn't follow from the mean Born charges, since their principal values run from −2.32 to −0.63 for F."]}, "run_times": {"this_property": ["r²SCAN+U finite-difference Γ-point phonons with their ground state (16 atoms, 48 k-points, spin-polarised): 35 min on 16 vCPUs (AMD EPYC).", "r²SCAN+U single point with Berry-phase polarisation, 25 runs (16 atoms, 60 k-points, spin-polarised): 39 to 82 s each on 16 vCPUs (AMD EPYC), summing to 29 min.", "HSE06 single point (16 atoms, 12 k-points, spin-polarised): 1.7 min on 16 vCPUs (AMD EPYC).", "HSE06 DFPT permittivity and Born charges with their ground state (16 atoms, 12 k-points, spin-polarised): 7.7 min on 16 vCPUs (AMD EPYC).", "Together these used 19 vCPU-hours."]}}